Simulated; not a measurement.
{"formula": "Ti3PdAu", "space_group": "I4mm", "property": "electric field gradients and quadrupole couplings", "method": {"name": "r²SCAN", "program": "our DFT code", "known_error": "These runs use our DFT code's usual PAW data, as the ground state did."}, "notes": ["The gradients are for atoms at rest. Vzz is the tensor's principal value of largest size. A coupling is the size of eQVzz/h, for the isotope's tabulated quadrupole moment Q (Stone, IAEA, INDC(NDS)-0833, 2021). A site's number counts its element's sites in the structure's order.", "Spin–orbit coupling is left out, which can move the gradients at and beside Au. In our tests it moved some heavy elements' by next to nothing, and Bi's in Bi₂Se₃ by over half.", "The gradients are those of the magnetic state, whose order, uneven filling of the orbitals or slight distortion can give a site a gradient or an asymmetry that the structure's symmetry forbids. Where it makes a site's atoms differ, the largest is given. An NQR line leaves out the hyperfine field of that order, which would split it.", "The remaining notes are on the crystal's structure and ground state.", "r²SCAN can give a metal moments that are too large, or that the real one lacks, and can choose the wrong order."], "caution": "Some of these results are doubtful; see the notes after them.", "values": {"sites": {"Ti1": {"Vzz_1e21_V_per_m2": 0.69, "asymmetry": 0.07, "isotope": "49Ti", "quadrupole_coupling_size_MHz": 4.11, "highest_NQR_line_MHz": 0.88}, "Ti2": {"Vzz_1e21_V_per_m2": 0.52, "asymmetry": 0.02, "isotope": "49Ti", "quadrupole_coupling_size_MHz": 3.12, "highest_NQR_line_MHz": 0.669}, "Ti3": {"Vzz_1e21_V_per_m2": 2.11, "asymmetry": 0.03, "isotope": "49Ti", "quadrupole_coupling_size_MHz": 12.6, "highest_NQR_line_MHz": 2.69}, "Pd": {"Vzz_1e21_V_per_m2": -9.63, "asymmetry": 0.01, "isotope": "105Pd", "quadrupole_coupling_size_MHz": 154, "highest_NQR_line_MHz": 46.1}, "Au": {"Vzz_1e21_V_per_m2": -24.1, "asymmetry": 0.0, "Vzz_axis": "along c (towards a neighbouring Ti)", "isotope": "197Au", "quadrupole_coupling_size_MHz": 318, "highest_NQR_line_MHz": 159}}}, "structure": {"cell": {"a": 3.309, "c": 15.207}, "sites": [["Ti", "2a", 0, 0, 0], ["Ti", "2a", 0, 0, 0.2153], ["Ti", "2a", 0, 0, 0.6045], ["Pd", "2a", 0, 0, 0.7972], ["Au", "2a", 0, 0, 0.4084]], "relaxed_in": "r²SCAN", "starting_structure": "a calculated one from the Open Quantum Materials Database"}, "ground_state": {"method": "r²SCAN", "program": "our DFT code", "energy_above_hull_meV_per_atom": 72, "magnetic_order": "antiferromagnetic"}, "notes_on_the_results": {"notes": ["By Löwdin's projections in our DFT code, Au's d orbitals hold 9.59 electrons, and dxy + dx²−y² − (dxz + dyz)/2 − dz² is +0.03, with z along the axis of Vzz. These counts move charge from anions to cations, so they compare only between sites with like neighbours, and to about 0.03 electron. A positive imbalance makes Vzz more positive, but uneven p orbitals, which aren't counted, often outweigh it.", "The gradient at Pd is what is left of large parts that cancel. In our repeats of gradients over 0.3 × 10²¹ V/m² that passed our other checks, our DFT code's and VASP's sizes differed by over a quarter at 3 of 36 sites of Pd.", "The gradient at Au is less sure than the known error says. Those of linear gold(I) were 11 to 38% too small, and those of square-planar gold(III) up to 1.9 mm/s off, most of all where the measured one is near zero.", "At Ti1, Ti2, Ti3 and Pd, a coarser mesh of k-points may change the gradient by up to a quarter, or by 0.04 × 10²¹ V/m² where it is small."]}, "run_times": {"this_property": ["Our DFT code, r²SCAN single point with electric field gradients (20 atoms, 600 k-points, spin-polarised): 2.8 min on 16 vCPUs (Intel Xeon).", "Our DFT code, r²SCAN single point with electric field gradients on a coarser k-mesh as a check (20 atoms, 288 k-points, spin-polarised): 2.6 min on 16 vCPUs (Intel Xeon).", "Our DFT code, r²SCAN single point (20 atoms, 288 k-points, spin-polarised): 2.3 min on 16 vCPUs (AMD EPYC).", "Together these used 2.0 vCPU-hours."]}}